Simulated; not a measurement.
{"formula": "Sr3Al2Ge2", "space_group": "Immm", "property": "orbital make-up of the electronic states", "method": {"name": "r²SCAN, with Löwdin's projections of the states", "program": "our DFT code", "known_error": "In our tests on 61 crystals, our DFT code and VASP agreed within 0.05 eV on a centre and 1 point on a share nine times in ten, but another choice of orbitals often changes a share by 10 to 60% of itself, and typically moves a centre by 0.1 eV, or by 0.3 for an early metal's d and 0.7 for a metal's p."}, "notes": ["Our DFT code projects the states on free atoms' orbitals, made orthogonal by Löwdin's method, and our own script averages over energy, so counts and shares are approximate.", "A shell's centre is the mean energy of the middle 80% of its filled states, over all its element's atoms, and its marks are the means around their 10% and 90% points. Its count includes its share of the bonds, so a formally empty shell has one too.", "Energies are from the Fermi level, and states are counted down to −17 eV. A shell may have gaps between its marks, so its centre is a mean and needn't be a level. Weight in a distant band can pull a mark far out, and the centre too.", "Densities of states are of both spins, and are converged to about 5%, except beside narrow peaks and in dips. Those at the Fermi level are averaged over about 0.1 eV, so beside a steep edge they take in its tail.", "The rest of the states lies in shells that aren't named, such as most elements' outer s, or in no orbital, as between the atoms. Most metals' empty p shells aren't projected on, so their neighbours' counts and shares take in part of that weight.", "The empty d shell of Sr is projected on for the shares, and not for the counts.", "The d shell of Sr is wide enough to take in part of the neighbours' states, so its weight at the Fermi level can be too high."], "values": {"filled_shells": {"Al 3p": {"electrons_per_atom": 2.5, "centre_eV": -2.6, "lower_mark_eV": -7.6, "upper_mark_eV": -0.6}, "Ge 4s": {"electrons_per_atom": 1.5, "centre_eV": -8.46, "lower_mark_eV": -9.3, "upper_mark_eV": -4.5}, "Ge 4p": {"electrons_per_atom": 3.8, "centre_eV": -2.09, "lower_mark_eV": -4.4, "upper_mark_eV": -1.0}}, "states_at_the_fermi_level_per_eV_per_atom": 0.27, "mean_states_per_eV_per_atom_in_ranges_from_the_fermi_level": {"−1.5 to 0 eV": 0.45, "−0.3 to 0 eV": 0.25, "0 to 0.3 eV": 0.25, "0 to 1.5 eV": 0.48}, "shares_at_the_fermi_level_percent": {"Sr 4d": 56, "Al 3p": 22, "Ge 4p": 14, "the rest": 9}, "states_at_the_fermi_level_per_eV_per_atom_of_its_element": {"Sr 4d": 0.35, "Al 3p": 0.2, "Ge 4s": 0.002, "Ge 4p": 0.13}}, "structure": {"cell": {"a": 4.235, "b": 4.871, "c": 19.232}, "sites": [["Sr", "2a", 0, 0, 0], ["Sr", "4j", 0.5, 0, 0.1844], ["Al", "4i", 0, 0, 0.4335], ["Ge", "4j", 0.5, 0, 0.3595]], "relaxed_in": "r²SCAN", "starting_structure": "a calculated one from the Materials Project"}, "ground_state": {"method": "r²SCAN", "program": "our DFT code", "energy_above_hull_meV_per_atom": 0, "magnetic_order": "none"}, "notes_on_the_results": {"notes": ["Within 1.5 eV of the Fermi level the density of states, per eV and atom and averaged over about 0.1 eV, is highest (0.84) at the lower end of that range. Within 1.5 eV of the Fermi level it is lowest (0.21) at −0.30 eV."]}, "run_times": {"this_property": ["Our DFT code, r²SCAN single point with density of states, 2 runs (7 atoms, 9×9×9 k-mesh, 16×16×16 k-mesh for the density of states): 41 to 51 s each on 16 vCPUs (Intel Xeon).", "Of these, the runs added for the analysis of the shells used 14 vCPU-minutes.", "Of these, the runs added for the analysis of the Fermi level used 11 vCPU-minutes."]}}